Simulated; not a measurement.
{"formula": "La2MgPd5", "space_group": "I4mm", "property": "electric field gradients and quadrupole couplings", "method": {"name": "r²SCAN", "program": "our DFT code", "known_error": "In our tests on 74 crystals, 83 quadrupole couplings of various elements lay typically 10% from the measured ones, and within 25% four times in five, though small ones can be far off."}, "notes": ["The gradients are for atoms at rest. Vzz is the tensor's principal value of largest size. A coupling is the size of eQVzz/h, for the isotope's tabulated quadrupole moment Q (Stone, IAEA, INDC(NDS)-0833, 2021). A site's number counts its element's sites in the structure's order."], "caution": "Some of these results are doubtful; see the notes after them.", "structure": {"cell": {"a": 6.381, "c": 8.011}, "sites": [["La", "4b", 0, 0.5, 0], ["Mg", "2a", 0, 0, 0.1787], ["Pd", "2a", 0, 0, 0.506], ["Pd", "8c", 0.2181, 0.2181, 0.7609]], "relaxed_in": "r²SCAN", "starting_structure": "a calculated one from the Alexandria database"}, "values": {"sites": {"La": {"Vzz_1e21_V_per_m2": -8.65, "asymmetry": 0.39, "Vzz_axis": "at right angles to c (towards a neighbouring Pd)", "isotope": "139La", "quadrupole_coupling_size_MHz": 43.1, "highest_NQR_line_MHz": 9.09}, "Mg": {"Vzz_1e21_V_per_m2": 1.92, "asymmetry": 0.0, "isotope": "25Mg", "quadrupole_coupling_size_MHz": 9.25, "highest_NQR_line_MHz": 2.78}, "Pd1": {"Vzz_1e21_V_per_m2": -4.66, "asymmetry": 0.0, "isotope": "105Pd", "quadrupole_coupling_size_MHz": 74.3, "highest_NQR_line_MHz": 22.3}, "Pd2": {"Vzz_1e21_V_per_m2": -11.3, "asymmetry": 0.02, "isotope": "105Pd", "quadrupole_coupling_size_MHz": 181, "highest_NQR_line_MHz": 54.2}}}, "ground_state": {"method": "r²SCAN", "program": "our DFT code", "energy_above_hull_meV_per_atom": 106, "magnetic_order": "none"}, "notes_on_the_results": {"notes": ["The gradient at Pd1 and Pd2 is what is left of large parts that cancel. In our repeats of gradients over 0.3 × 10²¹ V/m² that passed our other checks, our DFT code's and VASP's sizes differed by over a quarter at 3 of 36 sites of Pd and 12 of 55 of Pt.", "At Mg, Pd1 and Pd2, a coarser mesh of k-points may change the gradient by up to a quarter, or by 0.04 × 10²¹ V/m² where it is small."]}, "run_times": {"this_property": ["Our DFT code, r²SCAN single point with electric field gradients (8 atoms, 14×14×14 k-mesh): 24 s on 16 vCPUs (AMD EPYC).", "Our DFT code, r²SCAN single point with electric field gradients (8 atoms, 1,152 k-points): 38 s on 4 vCPUs (AMD EPYC).", "Together these used 8.9 vCPU-minutes."]}}